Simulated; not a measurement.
{"formula": "CoV3(PO4)6", "space_group": "P1", "property": "orbital make-up of the electronic states", "method": {"name": "r²SCAN+U (U = 2.3 eV on Co and 1 eV on V), with Löwdin's projections of the states", "program": "our DFT code", "known_error": "In our tests on eleven compounds of Cr to Ni, VASP's U, which acts on other orbitals than our DFT code's, gave the d states 1 to 9 points more of the valence edge, in one made the lowest empty state another band's, and moved the d states' centre up by up to 0.4 eV and the anion's p down by up to 0.6 in the five where those were compared, while another choice of orbitals often changes a share by 10 to 60% of itself."}, "notes": ["Our DFT code projects the states on free atoms' orbitals, made orthogonal by Löwdin's method, and our own script averages over energy, so counts and shares are approximate.", "A shell's centre is the mean energy of the middle 80% of its filled states, over all its element's atoms, and its marks are the means around their 10% and 90% points. Its count includes its share of the bonds, so a formally empty shell has one too.", "What a shell has below the lowest energy that is counted, as in the 2s bands of N, O and F, is left out, so its count can be short.", "Energies are from the valence-band top, and states are counted down to −12 eV. A shell may have gaps between its marks, so its centre is a mean and needn't be a level. Weight in a distant band can pull a mark far out, and the centre too.", "The U lowers the filled states of the shell that it acts on and raises the empty ones, so these figures depend on its size.", "The shares of the highest filled and the lowest empty state are means over any states that are degenerate with them. Those within 0.3 eV can differ, since a flatter band nearby can outweigh that state.", "The rest of the states lies in shells that aren't named, such as most elements' outer s, or in no orbital, as between the atoms. Most metals' empty p shells aren't projected on, so their neighbours' counts and shares take in part of that weight.", "The remaining notes are on the crystal's structure and ground state.", "In our tests on oxides, the gap in r²SCAN with a U missed measured ones by 0.5 eV on average, and was about as often too wide as too narrow.", "r²SCAN+U can choose the wrong magnetic order, or give one to a crystal that really has none.", "With a U, an order of the d orbitals can distort a crystal far more than it really does."], "caution": "The crystal's structure or ground state is in some doubt; see the notes after the results.", "structure": {"cell": {"a": 8.278, "b": 8.296, "c": 8.602, "alpha": 90.29, "beta": 118.54, "gamma": 119.84}, "sites": [["Co", "1a", 0, 0, 0], ["V", "1a", 0.4327, 0.7184, 0.1492], ["V", "1a", 0.4426, 0.2241, 0.6615], ["V", "1a", 0.9951, 0.4992, 0.4933], ["P", "1a", 0.2097, 0.827, 0.3224], ["P", "1a", 0.2241, 0.8933, 0.8285], ["P", "1a", 0.4943, 0.6087, 0.8259], ["P", "1a", 0.499, 0.3895, 0.323], ["P", "1a", 0.9363, 0.1126, 0.322], ["P", "1a", 0.9376, 0.3344, 0.8248], ["O", "1a", 0.0292, 0.831, 0.1606], ["O", "1a", 0.0497, 0.8794, 0.8534], ["O", "1a", 0.0969, 0.6293, 0.3565], ["O", "1a", 0.1092, 0.7381, 0.6478], ["O", "1a", 0.1216, 0.5282, 0.9887], ["O", "1a", 0.1448, 0.1576, 0.5031], ["O", "1a", 0.2673, 0.5339, 0.6476], ["O", "1a", 0.3291, 0.2031, 0.1633], ["O", "1a", 0.3506, 0.995, 0.5032], ["O", "1a", 0.3589, 0.0931, 0.8062], ["O", "1a", 0.3783, 0.8299, 0.2862], ["O", "1a", 0.3981, 0.8766, 0.9935], ["O", "1a", 0.4591, 0.5548, 0.2874], ["O", "1a", 0.472, 0.6033, 0.9941], ["O", "1a", 0.5162, 0.3654, 0.5058], ["O", "1a", 0.5362, 0.4494, 0.8069], ["O", "1a", 0.671, 0.8043, 0.8425], ["O", "1a", 0.7176, 0.2739, 0.8073], ["O", "1a", 0.7286, 0.4719, 0.3519], ["O", "1a", 0.736, 0.9111, 0.2895], ["O", "1a", 0.8859, 0.2634, 0.3477], ["O", "1a", 0.9045, 0.3747, 0.6417], ["O", "1a", 0.9592, 0.1223, 0.1583], ["O", "1a", 0.9756, 0.1761, 0.8466]], "relaxed_in": "r²SCAN+U (U = 2.3 eV on Co and 1 eV on V)", "starting_structure": "a calculated one from the Materials Project"}, "values": {"filled_shells": {"Co 3d": {"electrons_per_atom": 6.7, "centre_eV": -4.7, "lower_mark_eV": -7.2, "upper_mark_eV": -1.0}, "V 3d": {"electrons_per_atom": 2.8, "centre_eV": -4.41, "lower_mark_eV": -7.9, "upper_mark_eV": -1.4}, "P 3p": {"electrons_per_atom": 1.0, "centre_eV": -5.24, "lower_mark_eV": -6.9, "upper_mark_eV": -2.1}, "O 2p": {"electrons_per_atom": 4.9, "centre_eV": -3.08, "lower_mark_eV": -6.9, "upper_mark_eV": -0.6}}, "shares_within_0.3_eV_of_the_valence_band_top_percent": {"O 2p": 94, "Co 3d": 3, "V 3d": 1, "the rest": 1}, "shares_within_0.3_eV_of_the_conduction_band_bottom_percent": {"V 3d": 68, "O 2p": 22, "Co 3d": 5, "P 3p": 2, "the rest": 3}, "shares_of_the_highest_filled_state_percent": {"O 2p": 92, "Co 3d": 5, "V 3d": 1, "the rest": 2}, "shares_of_the_lowest_empty_state_percent": {"V 3d": 75, "O 2p": 18, "P 3p": 4, "the rest": 3}, "other_spins_edge_below_the_valence_band_top_eV": 0.05, "other_spins_edge_above_the_conduction_band_bottom_eV": 0.01, "top_and_bottom_have_opposite_spins": false}, "ground_state": {"method": "r²SCAN+U", "program": "our DFT code", "energy_above_hull_meV_per_atom": 38, "magnetic_order": "ferromagnetic", "kind_of_order_is_decided_in_this_method": false}, "notes_on_the_results": {"notes": ["The remaining notes are on the crystal's structure and ground state.", "The crystal's relaxation began in space group R3 with 34 atoms in the primitive cell, and didn't keep that symmetry.", "The magnetic order is undecided, since the lowest states are too close to rank with confidence. The spins lie 8.3 Å or more apart and hardly couple, so they would be paramagnetic at all but the lowest temperatures.", "The electrons with a U may settle in several states, and this is the lowest that a search found in this cell."]}, "run_times": {"this_property": ["Our DFT code, r²SCAN+U single point with density of states (34 atoms, 80 k-points, 640-point k-mesh for the density of states, spin-polarised): 8.4 min on 16 vCPUs (AMD EPYC)."]}}